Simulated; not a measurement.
{"property": "adsorption energy", "adsorbate": "AlMe2Cl", "adsorbate_name": "chlorodimethylaluminium", "adsorbate_formula": "C2H6AlCl", "surface": "Cu(100), with half a layer of Cl in fourfold hollows (c(2×2))", "series": ["Adsorption of the methylaluminium chlorides on Cu(100), with half a layer of Cl in fourfold hollows (c(2×2)), changing the number of Cl", "Adsorption of compounds of Al on Cu(100), with half a layer of Cl in fourfold hollows (c(2×2)), changing the ligands"], "definition": "The energy of the slab with one adsorbate, less those of the relaxed clean slab and the free adsorbate, so that a negative one means binding. It has no zero-point, thermal or spin–orbit term.", "method": "Plane-wave PAW DFT, with a dipole correction and Gaussian smearing of 0.2 eV, extrapolated to none. r²SCAN+rVV10 relaxed the slabs at a cutoff of 570 eV with a shifted 2×2 mesh, and their energies are single points with a shifted 4×4 mesh. rev-vdW-DF2 and vdW-DF2 each relaxed the lowest structure and its references again, with no search of its own (so a looser form may be lower in it) and with the slab scaled to its own lattice, at 510 eV (570 for vdW-DF2). The free adsorbate is in a box, at Γ with 0.01 eV of smearing, relaxed from a conformer that the learned potential OrbMol chose. The DFT code's cutoffs are the middle of a smooth edge, and its single points have its search for lower electronic states. The slab's runs have no spin.", "slab": "The slab was cut from the bulk crystal, with 4 atomic layers. The lowest 2 are held at the bulk's places. Its cell has 64 Cu and 8 Cl, and one adsorbate on one side, which is 0.99 per nm².", "search": "The learned potential PET-MAD with D3 and another learned potential proposed poses from 240 starts and 48 further moves. DFT took a few steps in 10 trials, and went on to relax 5. The search was for the whole molecule, and didn't look for its reactions, whose products may lie much lower. Starts were put in contact, so a barrier may lie between the gas and a structure here.", "known_errors": "This sort of face wasn't checked against measurements. On others r²SCAN+rVV10 mostly bound small adsorbates too strongly, with mean errors of 23% for atoms, radicals and CO on bare metals, 31% for other molecules there and 41% on bare conducting compounds. Against the RPA on its own structures, on Cu, Ru, Mo and TiN, r²SCAN+rVV10 bound molecules more strongly by 0.42 eV on average (44%, in 38 cases), and atoms and radicals by 0.45 eV (12%, in 17). rev-vdW-DF2 did so by 21% and 13%. In 70 random cases, two searches that were at least as thorough as this one differed by over 0.05 eV in five (by up to 1.2 eV, or about 50%), and in a sixth only one of them found a minimum with the molecule whole. So a lower structure is missed in a few per cent or more. In 25 cases, 1.3 to 2 times the area moved the energy by 0.02 eV on average (1%), and 0.19 at most. On ten metallic faces two more held layers moved CO's and O's energies by 0.06 eV on average (2%), and by 0.13 at most.", "notes": ["The energies count from a single molecule, but its vapour can be largely dimers or larger clusters, from which it would bind less strongly."], "doubts": ["Some of these results are doubtful; see the notes after them."], "adsorption_energy_eV": {"r²SCAN+rVV10": -0.57, "rev-vdW-DF2": -0.51, "vdW-DF2": -0.5}, "agreement": "The 3 functionals agree on the sign. They span 0.07 eV, or 12% of r²SCAN+rVV10's value.", "the_same_from_half_of_[AlMe2Cl]2_eV": {"r²SCAN+rVV10": 0.15, "rev-vdW-DF2": 0.13, "vdW-DF2": 0.02}, "log10_of_the_desorption_rate_per_s": {"about": "Only an estimate, which takes the binding energy for the barrier. Its prefactor of 1e16 per second is assumed, and could be off by two or three powers of ten. Each 0.1 eV of error in the energy is about another, and r²SCAN+rVV10 mostly binds too strongly, so the true rate is probably higher, and may lie outside the range. A reaction may come first.", "150 °C": {"r²SCAN+rVV10": 9, "range_over_the_functionals": [9, 10]}, "300 °C": {"r²SCAN+rVV10": 11, "range_over_the_functionals": [11, 12]}}, "in_r²SCAN+rVV10": {"geometry": {"about": "A bond here is a distance within 0.4 Å of the sum of two covalent radii, or 0.3 Å with H, and a partial one within about 0.7 Å.", "binding": "Its Al is near enough to the surface's Cl for a long or partial bond.", "bonds_to_the_surface": {"adsorbate Al (which had bonds to 2 C and 1 Cl) to surface Cl (which had bonds to 4 Cu)": {"ang": [2.64], "bond_index_ICOBI": [0.26]}}, "height_of_its_lowest_Cl_over_the_outermost_Cl_ang": 2.56, "its_most_changed_bonds_free_and_adsorbed_ang": {"Al–Cl": [[2.112, 2.138]]}, "angles_free_and_adsorbed_deg": {"at its bonded Al": [[116.4, 116.5, 127.1], [115.2, 115.2, 126.9]]}, "largest_move_in_the_slab_but_for_H_ang": {"Cl": 0.06}, "shortest_distance_to_its_periodic_images_ang": 5.08}, "parts_of_the_energy_eV": {"straining_the_slab": 0.02, "straining_the_adsorbate": 0.06, "between_its_periodic_images_without_the_slab": -0.01, "joining_the_two_in_those_shapes": -0.64}, "rVV10's_term_within_the_whole_eV": -0.33, "bader_charges_e": {"net_on_the_adsorbate's_atoms": 0.02, "at_its_closest_bonds_before_and_after": {"adsorbate Al (which had bonds to 2 C and 1 Cl)": [2.36, 2.38], "surface Cl (which had bonds to 4 Cu)": [-0.54, -0.64]}}, "dipole_of_the_free_adsorbate_debye": 2.09, "work_function_clean_and_covered_eV": [5.36, 5.73], "other_relaxed_structures": [{"binding": "Its Al is near enough to the surface's Cl for a long or partial bond.", "closest_bonds": ["adsorbate Al (which had bonds to 2 C and 1 Cl) to surface Cl (which had bonds to 4 Cu), 2.70 Å"], "energy_from_the_same_zero_eV": -0.51}, {"binding": "It has become C2H6AlCl2 (with Cl from the slab, bonded to the surface's Cu). Within the slab 4 Cu–Cl bonds opened.", "energy_from_the_same_zero_eV": -0.57}], "structure": {"about": "In Å, from the slab's nearest atom, with z along the outward normal.", "cell_ang": [[10.07, 0.0, 0.0], [0.0, 10.07, 0.0], [0.0, 0.0, 28.0]], "adsorbate": ["Al -0.02 -0.45 2.60", "C -1.77 0.34 2.90", "H -2.13 0.13 3.91", "H -2.52 -0.06 2.21", "H -1.76 1.43 2.78", "C 1.71 0.38 2.93", "H 1.68 1.47 2.81", "H 2.47 -0.01 2.25", "H 2.05 0.17 3.94", "Cl 0.00 -2.59 2.50"], "nearest_atoms_of_the_slab": ["Cl 0.00 0.00 0.00", "Cl -2.51 2.52 -0.06", "Cl 2.51 2.52 -0.06", "Cl -2.53 -2.50 -0.07", "Cl -5.03 0.02 -0.05", "Cl 2.53 -2.50 -0.07", "Cl 0.00 -5.04 -0.07", "Cu -3.78 -1.25 -1.71", "Cu -1.26 -1.25 -1.71", "Cu 1.26 -1.25 -1.71"]}}, "as_the_other_functionals_relaxed_it": {"rev-vdW-DF2": {"lattice_longer_by_percent": 1.3, "distance_from_its_Al_to_Cl_ang": 2.69}, "vdW-DF2": {"lattice_longer_by_percent": 5.4, "distance_from_its_Al_to_Cl_ang": 2.83}}, "orbital_levels_from_the_vacuum_eV": {"about": "An empty level within 1.2 eV of the vacuum is left out.", "r²SCAN+rVV10": {"free_adsorbate": {"highest_filled": -6.88}}}, "notes_on_the_results": {"doubts": ["In vdW-DF2 an atom of the slab far from the adsorbate moved by 0.2 Å, so that value may depend on the size of the cell, and compare two forms of the slab."]}, "runs_below": "They are those on the slab with its adsorbate, and any that ran out of memory. The references' had like inputs, and are left out with their warnings. The first steps were stopped after six on purpose, which the DFT code can call a failure.", "run_times": ["relaxations with a learned potential, and not DFT (82 atoms): 35 s on one shared H100.", "search for poses with the learned potential PET-MAD-S 1.6.0 and D3 (82 atoms): 750 s on 16 vCPUs (Intel Xeon).", "r²SCAN+rVV10 first steps from several poses in the DFT code, 3 runs (82 atoms): 727 to 1,319 s each on 8 vCPUs (AMD EPYC, Intel Xeon).", "r²SCAN+rVV10 relaxation, 4 runs (82 atoms): 116 to 936 s each on 8 vCPUs (AMD EPYC).", "r²SCAN+rVV10 single point, 3 runs (82 atoms): 414 to 563 s each on 16 vCPUs (AMD EPYC, Intel Xeon).", "rev-vdW-DF2 relaxation (82 atoms): 248 s on 8 vCPUs (AMD EPYC).", "rev-vdW-DF2 single point (82 atoms): 98 s on 16 vCPUs (AMD EPYC).", "vdW-DF2 relaxation (82 atoms): 751 s on 8 vCPUs (AMD EPYC).", "vdW-DF2 single point (82 atoms): 172 s on 16 vCPUs (AMD EPYC).", "run in the DFT code that needed more memory: 62 s on 8 vCPUs (AMD EPYC)."]}